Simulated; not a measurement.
{"formula": "Zn5TeSe4", "space_group": "I-4m2", "property": "point defect", "of": {"defect": "interstitial Te"}, "method": {"name": "r²SCAN supercell at one k-point, searched from several starting structures in PBEsol, corrected for its size, and set against HSE06's band edges", "program": "VASP 6.6.1, with our DFT code for the band edges and the permittivity, and pydefect 0.10.1 for the correction"}, "notes": ["Charges from +2 to −2 were calculated, in a supercell of 90 atoms whose images lie 12.2 Å apart. There, at one mean-value k-point, away from Γ, VASP relaxed 22 defect structures with PBEsol, and then, with r²SCAN, the best at each charge that the defect held. A relaxation stops, often at its first step in the second functional, once it is predicted to gain under 4 meV more in the first or 8 meV in the second, and that gain is counted. One that runs out of steps may have up to 50 meV left. The size correction (after Kumagai and Oba) uses a static permittivity of 9.7 to 9.8 by axis.", "Each charge's spin was chosen at a k-point that splits degenerate levels, and in PBEsol unless another came close there, so a higher one may be the true one. Only its likeliest places were calculated, so a lower one may have been missed. Only the nearest neighbours are listed, so longer bonds may be left out.", "The remaining notes are on the crystal's structure and ground state.", "The gap in r²SCAN is typically 20 to 30% too narrow, by our tests.", "With spin–orbit coupling a gap in r²SCAN is usually too narrow, so it needn't be nearer the real one than the gap without."], "caution": "Some of these results are doubtful; see the notes after them.", "values": {"host_band_gap_eV": 2.07, "stable_charges": [2, 0], "further_charges_may_be_stable": true, "transition_levels": [{"charges": "+2/0", "above_valence_band_eV": 0.61, "below_conduction_band_eV": 1.46}], "formation_energy_with_fermi_level_at_valence_band_top_eV": {"+2": 1.95, "+1": 2.56, "0": 3.17}, "formation_energy_with_fermi_level_in_mid_gap_eV": 3.17, "growth_for_these_energies": {"favours_the_defect": "most", "chemical_potentials_from_elements_at_0_K_eV": {"Te": 0.0}, "in_equilibrium_with": ["the phases into which the crystal would decompose, in its place", "elemental Te"]}, "opposite_growth": {"chemical_potentials_from_elements_at_0_K_eV": {"Te": -1.14}, "in_equilibrium_with": ["the phases into which the crystal would decompose, in its place", "elemental Zn", "solid ZnTe from the Materials Project"], "adds_to_formation_energy_eV": 1.14}, "capture_of_a_carrier": {"charge_before": 2, "captures": "electron", "zero_phonon_line_eV": 1.45, "relaxation_energy_eV": 0.51, "mean_phonon_energy_meV": 14, "huang_rhys_factor": 36.5, "classical_barrier_to_nonradiative_capture_eV": 0.43, "emission_peak_if_radiative_eV": 0.94, "emission_width_at_300_K_eV": 0.39}}, "structure": {"cell": {"a": 4.078, "c": 28.681}, "sites": [["Zn", "2a", 0, 0, 0], ["Zn", "4e", 0, 0, 0.1937], ["Zn", "4e", 0, 0, 0.4033], ["Te", "2c", 0, 0.5, 0.25], ["Se", "4f", 0, 0.5, 0.0483], ["Se", "4f", 0, 0.5, 0.6451]], "relaxed_in": "r²SCAN", "starting_structure": "a calculated one from the Materials Project"}, "ground_state": {"method": "r²SCAN", "program": "our DFT code", "energy_above_hull_meV_per_atom": 15, "magnetic_order": "none"}, "notes_on_the_results": {"notes": ["Aligned by the mean electrostatic potential, HSE06's valence-band top lies 0.29 eV below r²SCAN's, and its conduction-band bottom 0.21 eV above r²SCAN's, whose gap is 1.57 eV with the supercell's settings. These values leave out spin–orbit coupling, which narrows the ground state's gap by 0.21 eV. Unless it is said below, a deep level stays put while those edges move, so its depth changes by that edge's shift.", "The level (+2/0) takes more than one electron at once, but there the charge +1 lies 0.00 eV higher, so near that a negative U isn't shown.", "At a charge of 0, it has 2 Zn at 2.50 to 2.56 Å and 1 Te at 2.66 Å, and one Te atom has moved 1.4 Å away from it. At a charge of +2, it has 1 Zn at 2.53 Å and 2 Te at 2.76 Å, and one Zn atom has moved 1.1 Å away from it.", "These energies put the crystal 15 meV per atom above its competing phases of other formulas, which is within the functional's error, so it is taken as level with them, which narrows the chemical potentials' range or fixes them.", "At a charge of +2 the defect can capture an electron from the conduction-band bottom, which frees 1.45 eV. The atoms then move, by 8.6 amu^½ Å in mass-weighted distance, and give 0.51 eV to phonons, so the emission peaks at 0.94 eV. Of that relaxation, 0.08 eV is the correction for the cell's size, mostly for the ions' polarisation beyond it. The motion and its forces are only those within the cell. By the forces that set off that motion, the phonons' mean energy is 14 meV, and so the Huang–Rhys factor is 37. That makes the band 0.20 eV wide at half its height in the cold, and 0.39 eV at 300 K. The two states' parabolas cross 0.43 eV up, which is the classical barrier to capture without light. Any error in HSE06's gap passes into these energies. This capture is at the level (+2/+1), 0.62 eV above the valence-band top and 1.45 eV below the conduction-band bottom. That isn't among the levels above, since the state at a charge of +1 misses being stable by 0.00 eV where it comes nearest. In that state, with one unpaired electron and 90% of the atoms' spin on four Te, it has 1 Zn at 2.48 Å and 2 Te at 2.82 Å, and one Zn atom has moved 0.8 Å away from it. Stiff modes rule the phonons' mean energy, so the Huang–Rhys factor is a lower bound. In our tests in GaN, this method's emission peaks were 0.15 to 0.9 eV too low.", "With the Fermi level at the valence-band top, the formation energy is 8.54 eV at a charge of −2. By these runs that charge is never stable, and in a larger cell the defect may not keep it."], "on_the_method": {"known_error": "This sort of defect wasn't checked systematically, but donors' levels deeper than 0.1 eV were 0.4 eV from measured ones on average, and anion vacancies' 0.6 eV; formation energies were 0.5 eV off for Schottky and Frenkel pairs, nearly all in halides, and a like calculation of neutral oxygen vacancies was 0.8 eV off."}}, "run_times": {"this_property": ["Our DFT code, r²SCAN single point (10 atoms, 49 k-points): 7 s on 4 vCPUs (Intel Xeon 6975P-C).", "Our DFT code, HSE06 single point (10 atoms, 49 k-points): 40 s on 16 vCPUs (Intel Xeon).", "Our DFT code, r²SCAN single point with band energies (10 atoms, 81 k-points, bands at 4 k-points): 9 s on 4 vCPUs (Intel Xeon 6975P-C).", "Our DFT code, r²SCAN DFPT Γ-point phonons, permittivity and Born charges with their ground state (10 atoms, 81 k-points, 392-point k-mesh for the density and further k-points of its own for the field's response): 68 s on 16 vCPUs (AMD EPYC).", "pydefect, finite-size charge corrections, 19 runs: 1 to 4 s each on 4 vCPUs, summing to 40 s.", "Its runs, timed or not, include those on the perfect crystal, and any on an element, but not those behind its hull of competing phases."]}}